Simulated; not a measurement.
{"formula": "BaNiPdGe2", "space_group": "I-4m2", "property": "Bader charges", "method": {"name": "r²SCAN, with Bader's analysis of the density", "program": "our DFT code", "known_error": "In our tests on over 100 crystals, our DFT code's and VASP's mean charges of an element differed by 0.01 e in the median, and by about 0.3 e at most, in perchlorates, where our DFT code's match a calculation with all the electrons."}, "notes": ["A Bader charge is not an oxidation state: in a salt it's usually smaller, and in an alloy it also counts how the atoms share the space.", "Our own script averages the atoms' charges, and gives any maximum of the density on a bond between two like atoms of a non-metal or metalloid to those atoms.", "Electrons between the atoms, as in an electride, count as an atom's unless the density has a maximum there."], "values": {"mean_charges_e": {"Ba": 1.32, "Ni": -0.21, "Pd": -0.63, "Ge": -0.24}, "mean_basin_volumes_Å3": {"Ba": 26.5, "Ni": 15.8, "Pd": 20.6, "Ge": 22.1}}, "structure": {"cell": {"a": 4.321, "c": 11.483}, "sites": [["Ba", "2a", 0, 0, 0], ["Ni", "2c", 0, 0.5, 0.25], ["Pd", "2d", 0, 0.5, 0.75], ["Ge", "4e", 0, 0, 0.3463]], "relaxed_in": "r²SCAN", "starting_structure": "a calculated one from the Alexandria database"}, "ground_state": {"method": "r²SCAN", "program": "our DFT code", "energy_above_hull_meV_per_atom": 63, "magnetic_order": "none"}, "run_times": {"this_property": ["Our DFT code, r²SCAN single point with Bader charges (5 atoms, 864 k-points): 20 s on 4 vCPUs (AMD EPYC)."]}}